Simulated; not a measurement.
{"formula": "SnMoF6", "space_group": "P-1", "property": "band gap", "method": {"name": "HSE06, without phonons or spin–orbit coupling", "program": "dft", "known_error": "In our one test on a magnet of a 4d or 5d metal HSE06's gap was about 2 eV wider than the measured one, and in 44 magnetic insulators of 3d metals it missed by 0.7 eV on average."}, "notes": ["Whether the gap is direct is judged in the zone of the magnetic cell, which is twice as large as the crystal's primitive cell and folds its bands.", "Spin–orbit coupling, which is left out, may change this gap.", "An atomic sphere holds only a third to three quarters of a 4d or 5d ion's spin.", "The remaining notes are on the crystal's structure and ground state.", "The gap in r²SCAN+U may be too narrow, but a U on Mo or W can also open a gap in a crystal that is really a metal.", "r²SCAN+U can choose the wrong magnetic order, or give one to a crystal that really has none."], "caution": "The crystal's structure or ground state is in some doubt; see the notes after the results.", "values": {"band_gap_eV": 2.19, "gap_type": "direct", "least_direct_gap_eV": 2.19, "band_gap_with_spin_orbit_eV": null, "sizes_of_the_largest_moments_within_atomic_spheres_μB": {"Mo": 1.1}}, "structure": {"cell": {"a": 5.117, "b": 5.573, "c": 5.924, "alpha": 91.44, "beta": 66.5, "gamma": 61.54}, "sites": [["Sn", "1a", 0, 0, 0], ["Mo", "1g", 0, 0.5, 0.5], ["F", "2i", 0.1708, 0.5681, 0.719], ["F", "2i", 0.1432, 0.7147, 0.2824], ["F", "2i", 0.4405, 0.1405, 0.2678]], "relaxed_in": "r²SCAN+U (U = 2.7 eV on Mo)", "starting_structure": "a calculated one from the Open Quantum Materials Database"}, "ground_state": {"method": "r²SCAN+U", "program": "dft", "energy_above_hull_meV_per_atom": 137, "band_gap_eV": 1.78, "band_gap_with_spin_orbit_eV": 1.78, "magnetic_order": "antiferromagnetic", "kind_of_order_is_decided_in_this_method": false}, "notes_on_the_results": {"notes": ["HSE06 with spin–orbit coupling isn't set up here for magnets. The change that the coupling makes in r²SCAN+U would leave a gap of 2.19 eV, but what it does to this partly filled shell there needn't hold in HSE06.", "The remaining notes are on the crystal's structure and ground state.", "The magnetic order is undecided, since the lowest states are too close to rank with confidence.", "The gap depends on the order: in r²SCAN+U and on the same k-points, another state, with a net moment of 2.0 μB per formula unit, has a gap that is 0.28 eV narrower."]}, "run_times": {"this_property": ["HSE06 single point with band energies, 2 runs (16 atoms, 32 k-points, bands at 5 k-points, spin-polarised): 56 to 59 s each on 16 vCPUs (AMD EPYC).", "PBEsol+U single point, 2 runs (16 atoms, 12 k-points, spin-polarised): 7 to 8 s each on 4 vCPUs (AMD EPYC).", "PBEsol+U search for the lowest filling of the orbitals (16 atoms, 12 k-points, spin-polarised, light settings): 39 s on 4 vCPUs (AMD EPYC).", "Together these used 34 vCPU-minutes."]}}